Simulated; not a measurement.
{"formula": "CoFeS4", "space_group": "P2/m", "property": "magnetic moments under pressure", "method": {"name": "r²SCAN, from cells of slightly less and more volume with the shape and atoms relaxed, at 0 K", "program": "dft", "known_error": "In our tests of r²SCAN on three strongly magnetic metals, the net moment's fall with pressure was within 12% of the measured one in two of them, but three times too small in YFe₂, and in 29 crystals whose d ln m/d ln V was 1 or more, another meta-GGA found no magnetic order in half, and typically differed by a factor of two in the rest."}, "notes": ["The remaining notes are on the crystal's structure and ground state.", "Without a U, r²SCAN can turn an insulating sulfide or selenide with moments into a metal, as r²SCAN did GaV₄S₈ in our tests, though most such metals had no gap in HSE06 either.", "r²SCAN can give a metal moments that are too large, or that the real one lacks, and can choose the wrong order."], "structure": {"cell": {"a": 4.489, "b": 3.427, "c": 5.435, "beta": 90.82}, "sites": [["Co", "1a", 0, 0, 0], ["Fe", "1h", 0.5, 0.5, 0.5], ["S", "2m", 0.1984, 0, 0.384], ["S", "2n", 0.3114, 0.5, 0.8797]], "relaxed_in": "r²SCAN", "starting_structure": "a calculated one from the Open Quantum Materials Database"}, "values": {"log_moment_slope_with_log_volume": 1.67, "hydrostatic_bulk_modulus_GPa": 134}, "ground_state": {"method": "r²SCAN", "program": "dft", "energy_above_hull_meV_per_atom": 18, "magnetic_order": "ferromagnetic"}, "notes_on_the_results": {"notes": ["With 2% less and more volume (steps of 0.02 in ln V), and the shape and atoms relaxed, in the same magnetic order, the pressure changes by +2.81 and −2.55 GPa, which is a bulk modulus of 134 GPa. Each 1% of volume changes a by 0.32%, b by 0.37% and c by 0.31%, and the angles too.", "The integral of the spin density's size, which is 0.24 μB per atom, changes by −3.19% when squeezed and by +3.50% when stretched, so d ln m/d ln V is 1.67. The net moment doesn't change."]}, "run_times": {"this_property": ["r²SCAN relaxation in a fixed cell, 7 runs (6 atoms, 1,080 k-points, spin-polarised): from 13 s to 38 s (both of those: 3 steps) on 16 vCPUs, summing to 3.2 min."]}}